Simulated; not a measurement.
{"material": "amorphous Ta₆₅Hf₃₅ oxide", "nominal_atomic_percent": {"Hf": 10.53, "O": 69.92, "Ta": 19.55}, "how_its_cells_were_made": "The learned potential PET-MAD-S 1.6 cooled 6 melts of about 102 atoms (starting temperature 4500 K) at 98 to 99 K/ps, with its pressure corrected to DFT's, to 45% of their starting temperature, and then to 300 K in a few ps. VASP, in r²SCAN+rVV10 without spin, then relaxed each glass's atoms and volume at 0 K. Springs kept the hot anions from pairing. So fast a quench leaves more disorder than a real glass has, and the composition may really crystallise or unmix.", "cells": 6, "density": {"method": "The volume that VASP's r²SCAN+rVV10 gave after the learned potential's quench.", "known_error": "It was 4% from the measured density (root mean square) in 45 oxide glasses and dense films.", "g_per_cm3": 8.0}, "thermal_conductivity": {"method": "Calculated by the harmonic theory of Allen and Feldman, in r²SCAN+rVV10 without spin, by our plane-wave PAW DFT code. That relaxed each cell's atoms again at its volume, to 0.003 eV/Å, and found its force constants by perturbation theory, at 500 eV and Γ. They were interpolated to 4×4×4 wavevectors, with the long-ranged forces of the Born charges. A mode's diffusivity sums its couplings to the others by the heat flux, and we gave that sum's delta function a Gaussian's standard deviation of 1.1 meV, which is four spacings of the lower half of the modes. The modes have Bose–Einstein statistics, and the structure is frozen at every temperature. Anharmonicity, the long free paths of sound waves, any electrons' heat and a film's interfaces are left out.", "known_error": "It usually reads low, and it failed its check on films. For about 55 bulk oxide glasses at room temperature, it gave a median 0.8 of the measured value, and 0.65 to 1.1 for eight in ten. About a quarter of those were measured as diffusivities, which we multiplied by our own heat capacities. For 19 oxide and nitride films the median was 0.8 too, but that range was 0.5 to 1.6, and it predicted the changes between one laboratory's films no better than assuming none. In–Zn and In–Ga–Zn oxides read 0.45 to 0.75, and no oxide of Hf or Zr could be checked. Other temperatures are nearly unchecked, and the cold values can be much lower still, as Si₃N₄'s was at 100 K.", "numerical_tests": "In tests on three to fourteen oxide cells each, other k-points, a higher cutoff or HSE06 moved the value at 300 K by under 2%. Twice the atoms moved Al₂O₃'s by 2%, and SiO₂'s by −1 ± 8%. VASP's force constants, with our own sum, agreed within 3% in two cells.", "cautions": ["Some of these results are doubtful; see the notes after them."], "at_300_k_w_per_m_k": 0.69, "its_standard_error_over_the_cells": 0.02, "by_cell_at_300_k_w_per_m_k": {"1": 0.708, "2": 0.661, "3": 0.75, "4": 0.644, "5": 0.676, "6": 0.703}, "thermal_diffusivity_at_300_k_mm2_per_s": 0.305, "by_temperature_w_per_m_k": {"100 K": 0.357, "150 K": 0.48, "200 K": 0.571, "250 K": 0.639, "300 K": 0.69, "400 K": 0.757, "500 K": 0.796, "600 K": 0.82}, "notes_on_the_results": {"cautions": ["In cells 2 and 6, some interpolated modes away from Γ are imaginary, and are left out."]}}, "minimum_thermal_conductivity": {"method": "Cahill and Pohl's formula, for comparison, with the speeds of sound from Voigt's averages of VASP's r²SCAN+rVV10 elastic constants. For those a learned potential proposed how the ions follow a strain.", "known_error": "For about 75 oxides and nitrides, the value at 300 K was a median 1.0 times the measured one, and 0.7 to 1.6 for eight in ten. Such cells' Young's moduli average about a fifth under the measured ones, so the speeds are probably a tenth low.", "longitudinal_and_transverse_speeds_km_per_s": [4.18, 2.25], "at_300_k_w_per_m_k": 0.79, "at_high_temperature_w_per_m_k": 0.85}, "thermodynamics": {"method": "Our harmonic sums over the same r²SCAN+rVV10 modes of our DFT code, at constant volume.", "known_error": "They weren't checked against measurements. They leave out anharmonicity, expansion, the glass transition and the configurational entropy.", "heat_capacity_j_per_g_k": {"100 K": 0.123, "150 K": 0.18, "200 K": 0.224, "250 K": 0.258, "300 K": 0.283, "400 K": 0.317, "500 K": 0.336, "600 K": 0.349}, "vibrational_entropy_at_300_k_j_per_k_and_mole_of_atoms": 20.3, "zero_point_energy_mev_per_atom": 70.8}, "vibrations": {"method": "Our sums over the same harmonic r²SCAN+rVV10 modes and Allen–Feldman diffusivities of our DFT code, with the cells pooled. A participation ratio is 1 where all atoms share a mode's energy equally.", "known_error": "They weren't checked against measurements. In four cells of various glasses, VASP's wavenumbers agreed within about 5 cm⁻¹ (root mean square). So small a cell describes the lowest band poorly, and overstates a localised mode's participation ratio.", "columns": ["per cent of the modes", "their mean diffusivity in mm²/s", "per cent of the conductivity at 300 K", "their mean participation ratio at Γ", "per cent of the infrared intensity at Γ, by the Born charges of every cell"], "by_wavenumber_per_cm": {"0 to 100": [10.9, 0.5, 24.0, 0.25, 0.6], "100 to 200": [18.5, 0.324, 25.4, 0.33, 4.2], "200 to 300": [15.5, 0.256, 15.6, 0.36, 11.9], "300 to 400": [13.1, 0.273, 12.6, 0.33, 17.8], "400 to 500": [12.4, 0.229, 8.7, 0.27, 15.3], "500 to 600": [8.8, 0.224, 5.1, 0.21, 14.9], "600 to 700": [8.3, 0.241, 4.1, 0.2, 19.8], "700 to 800": [4.9, 0.289, 2.4, 0.2, 9.0], "800 to 900": [4.5, 0.28, 1.6, 0.2, 4.3], "900 to 1000": [2.9, 0.146, 0.4, 0.11, 2.1], "1000 to 1100": [0.2, 0.02, 0.0, 0.05, 0.1]}}, "dielectric_response": {"method": "Perturbation theory in r²SCAN+rVV10 by our DFT code, on a shifted 2×2×2 mesh, with the ions' part from the harmonic modes at Γ. One soft mode can dominate that part in a cell, so these are medians over every cell.", "known_error": "These weren't themselves checked against measurements. In 356 oxide cells both constants were a median 2% above those of a method in VASP, whose static constant erred by about 25% against measured oxides. That one was 1.6 to 1.8 times too high for five of nine films with much La or Zr, and only 0.4 to 0.6 of the four highest measured constants, those of Nb₂O₅, SrTa₂O₆, LaLuO₃ and a bismuth borate.", "electronic_dielectric_constant": 4.18, "static_dielectric_constant": 17.1, "mean_born_charges_e": {"Hf": 5.18, "O": -2.44, "Ta": 5.94}}, "run_times": ["r²SCAN+rVV10 relaxation, perturbation theory with a field and Allen–Feldman sums in our DFT code, 6 runs (100 to 103 atoms): 602 to 917 s each on 16 vCPUs (AMD EPYC)."]}